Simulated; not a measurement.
{"formula": "Ca3Zn2Ge3", "space_group": "Cmcm", "property": "plasma frequency and Fermi velocity", "method": {"name": "r²SCAN", "program": "The DFT code and BoltzTraP2 26.3.1", "known_error": "In our tests on 28 metals, its plasma frequencies missed the measured ones by 13% in the median and were mostly too high, most of all in the magnets Fe and FeSn, at 1.7 and 2.6 times the measured."}, "notes": ["BoltzTraP2 interpolated the bands from 836 irreducible k-points. The sums over the Fermi surface are at 300 K, without spin–orbit coupling. The plasma frequency is Drude's, unscreened. All electrons are taken to have one mean free path λ, which isn't calculated. Correlations that make electrons heavier are left out."], "caution": "Some of these results are doubtful; see the notes after them.", "values": {"plasma_frequency_eV": 1.22, "rms_fermi_velocity_1e5_m_per_s": 3.92, "resistivity_times_mean_free_path_1e-16_ohm_m2": 151, "lowest_plasma_frequency_eV": 0.84, "highest_plasma_frequency_eV": 1.62, "resistivity_times_mean_free_path_along_best_axis_1e-16_ohm_m2": 103, "resistivity_times_mean_free_path_along_worst_axis_1e-16_ohm_m2": 256}, "structure": {"cell": {"a": 4.467, "b": 10.588, "c": 14.52}, "sites": [["Ca", "4c", 0, 0.1289, 0.25], ["Ca", "8f", 0, 0.4081, 0.1102], ["Zn", "8f", 0, 0.2906, 0.5945], ["Ge", "4c", 0, 0.8277, 0.25], ["Ge", "8f", 0, 0.1111, 0.0362]], "relaxed_in": "r²SCAN", "starting_structure": "a calculated one from the Alexandria database"}, "ground_state": {"method": "r²SCAN", "program": "dft", "energy_above_hull_meV_per_atom": 49, "magnetic_order": "none"}, "notes_on_the_results": {"notes": ["The plasma frequency is 1.62 eV along a, 1.09 along b and 0.84 along c, with a root mean square of 1.22. On their own k-mesh, these sums have 0.080 states per eV and atom at the Fermi level.", "The resistivity times λ is 103 × 10⁻¹⁶ Ω m² along a, 162 along b and 256 along c, with a harmonic mean of 151.", "In this method it has few carriers, whose number rests on a slight overlap of the bands, so these figures are only rough."]}, "run_times": {"this_property": ["r²SCAN single point with band energies, 7 runs (16 atoms, 180 k-points): from 21 s (bands at 60 k-points) to 84 s (bands at 303 k-points) on 16 vCPUs, summing to 5.5 min.", "BoltzTraP2, band interpolation and Boltzmann transport, 4 runs (16 atoms, 8 bands): from 2 s (60 irreducible k-points) to 6 s (836 irreducible k-points) on 4 vCPUs (AMD EPYC), summing to 15 s.", "Together these used 89 vCPU-minutes."]}}